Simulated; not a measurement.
{"formula": "Y2Zn3Sn", "space_group": "Fmmm", "property": "Mössbauer parameters", "of": {"nucleus": "119Sn"}, "method": {"name": "r²SCAN", "program": "dft", "known_error": "In our tests its isomer shifts missed 27 measured ones by 0.12 mm/s on average, and its splittings were typically a quarter off, and too large for tin(II)."}, "notes": ["The parameters are for atoms at rest. Velocities are for the γ ray of 23.87 keV. The splitting has the sign of eQVzz, for the excited level's tabulated quadrupole moment Q of −132 mb (Stone, IAEA, INDC(NDS)-0833, 2021).", "The hyperfine field rests on the calculated magnetic order, leaves out its orbital and dipolar parts, and isn't given as a value. At Sb in Pd₂MnSb it was 15% too large (Phys. Rev. C 13, OSTI 7362589).", "The isomer shift is against CaSnO₃ or SnO₂, from the density at the nucleus by a straight line that is fitted to the measured shifts of 27 sites. How well it ranks similar crystals hasn't been tested.", "Spin–orbit coupling is left out, which can move the gradients at and beside Sn. In our tests it moved some heavy elements' by next to nothing, and Bi's in Bi₂Se₃ by over half.", "The gradients are those of the magnetic state, whose order, uneven filling of the orbitals or slight distortion can give a site a gradient or an asymmetry that the structure's symmetry forbids."], "caution": "The crystal's structure or ground state is in some doubt; see the notes after the results.", "values": {"sites": {"Sn": {"isomer_shift_mm_per_s": 1.71, "quadrupole_splitting_mm_per_s": -0.18, "Vzz_1e21_V_per_m2": 2.14, "asymmetry": 0.23, "Vzz_axis": "along a", "contact_hyperfine_field_T": null}}}, "structure": {"cell": {"a": 7.339, "b": 8.976, "c": 15.526}, "sites": [["Y", "8f", 0.25, 0.25, 0.25], ["Y", "8g", 0.2444, 0, 0], ["Zn", "8i", 0, 0, 0.1608], ["Zn", "16m", 0, 0.2426, 0.0798], ["Sn", "8i", 0, 0, 0.3342]], "relaxed_in": "r²SCAN", "starting_structure": "a calculated one from the Alexandria database"}, "ground_state": {"method": "r²SCAN", "program": "dft", "energy_above_hull_meV_per_atom": 21, "magnetic_order": "ferromagnetic", "kind_of_order_is_decided_in_this_method": false}, "notes_on_the_results": {"notes": ["At Sn the calculation gives a contact hyperfine field of −2.8 T, counted as positive along the crystal's net spin moment.", "By Löwdin's projections, Sn's valence shell holds 1.44 s and 3.66 p electrons, of which the p orbital along the axis of Vzz holds 1.22 electrons, and the two across it 1.22 each on average. These counts move charge from anions to cations, so they compare only between sites with like neighbours, and to about 0.03 electron. In our tests an imbalance of under 0.2 electron followed the gradient poorly. In a few test crystals an s electron was worth about +3.6 mm/s of shift, and a p electron −0.4.", "The remaining notes are on the crystal's structure and ground state.", "DFT often gives a metal weak moments that the real one lacks, so this one's may not be real."]}, "run_times": {"this_property": ["r²SCAN single point with electric field gradients, 2 runs (12 atoms, spin-polarised): 37 s (400 k-points) and 63 s (720 k-points) on 16 vCPUs (AMD EPYC).", "r²SCAN single point (12 atoms, 400 k-points, spin-polarised): 34 s on 16 vCPUs (AMD EPYC).", "Together these used 36 vCPU-minutes."]}}